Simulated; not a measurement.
{"material": "Pm-3m YAg(110) on Pm-3m NbRh₃(100)", "family": "joints between two conductors", "design": {"substrate": "NbRh3", "film": "YAg", "fit": 1}, "method": "One abrupt interface between two stoichiometric slabs in vacuum, at 0 K, with the film strained to the substrate. Indices are on the axes of each space group's standard setting. Each crystal was relaxed beforehand in r²SCAN+rVV10 in VASP. The learned potential PET-MAD ranked its faces and endings, and with D3 chose the arrangement, and but for magnetic metals and some other magnets set the film's thinning and inner displacements and each slab's far face, which DFT holds as they are. r²SCAN+rVV10 in our DFT code (PAW, 480 eV, dipole correction) relaxed up to 6 Å on each side of the interface, and the same atoms of each slab alone, for up to three pairs of endings. The values are those of the pair with the highest work of separation less the cost of its two cuts, which is the potential's less what the bare slabs gain in DFT.", "check_against_measurements": {"summary": "The works were compared with published values for 30 pairs. The 6 pairs of solid elements, whose values rest on estimated surface energies, were 0.27 J/m² off (root mean square), but the 24 of a metal on a carbide, nitride or boride, mostly measured as liquid drops and then raised by 28% (the median by which the solid metals' calculated surface energies exceed their liquids' measured surface tensions), were 1.3 J/m² too high on average, and their differences hardly beat predicting none (1.15 against 1.26 J/m²). The work functions of 41 faces, nearly all of elements, were 0.31 eV off, and 0.11 eV too low on average. Works between other compounds, and the distance, are unchecked. About a fifth of the library was added after this comparison: most of its magnets, ordered alloys and semimetals, every crystal of over 24 atoms, and those with Pr, Nd or a noble gas.", "properties": {"work of separation": {"bar": "missed, with an error in a change of 1.18 J/m², against a bar of 0.45 and 1.44 for predicting no change", "least_change_taken_as_resolved": "1.45 J/m²"}, "contact potential": {"bar": "missed, with an error in a change of 0.41 eV, against a bar of 0.30 and 0.82 for predicting no change", "least_change_taken_as_resolved": "0.45 eV"}}}, "warnings": ["Nothing tests how far the two crystals would react in time, or whether this interface could be grown. Other faces, endings or oxygen contents can give very different values."], "caution": "Some of these results are doubtful; see the notes after them.", "substrate": {"formula": "NbRh3", "space_group": "Pm-3m", "lattice_lengths_A": [3.86, 3.86, 3.86], "face": "(100)", "cells_in_the_ending": 1, "outer_planes_before_relaxing": "Rh₂, NbRh at 1.9 Å", "on_the_relaxed_bare_face": "each element's outermost atom lies at a depth of 0.0 Å for Rh and 1.7 Å for Nb", "bare_work_function_eV": 4.67}, "film": {"formula": "YAg", "space_group": "Pm-3m", "lattice_lengths_A": [3.61, 3.61, 3.61], "face": "(110)", "cells_in_the_ending": 1, "outer_planes_before_relaxing": "YAg, YAg at 2.6 Å", "on_the_relaxed_bare_face": "each element's outermost atom lies at a depth of 0.0 Å for Y and 0.2 Å for Ag", "note": "The lattice lengths are the unstrained crystal's, and the bare levels the strained film's.", "bare_work_function_eV": 3.47}, "fit": "5 cells of YAg(110) on 6 of NbRh₃(100), with [1-1-2] along [012], in 89.4 Å² and 122 atoms; the film is strained by +1.4% and −4.4% in the plane and +1.8% along its normal", "values": {"work_of_separation_J_per_m2": 3.77, "shortest_distance_across_A": 2.54, "contact_potential_eV": -1.2}, "standard_errors": {}, "definitions": {"work_of_separation_J_per_m2": "The energy to part the interface into two relaxed slabs, with the film still strained.", "shortest_distance_across_A": "The shortest distance between an atom of the substrate and one of the film.", "contact_potential_eV": "The film's work function less the substrate's, on the bare faces that join."}, "search": ["the learned potential PET-MAD, with D3's dispersion, relaxed 32 placings of 2 pairs of endings, and has a work of separation of 3.96 J/m² for this one", "NbRh₃ ends, before relaxing and in one cell of its face, in Rh₂, NbRh at 1.9 Å", "YAg ends, before relaxing and in one cell of its face, in YAg, YAg at 2.6 Å"], "other_endings": ["in the same DFT with NbRh₃ ending in NbRh, Rh₂ at 1.9 Å, which ranks 0.42 J/m² behind: contact potential −1.42 eV and work of separation 3.36 J/m², with a bare work function of 4.89 eV for NbRh₃ and Y–Rh nearest across (its joined cell's furthest atom, of Ag, moved 0.72 Å)"], "bonding": "shortest distance across 2.54 Å (Y–Rh, the film's atom first); contacts within 1.17 times their covalent radii and 0.7 Å of both atoms' shortest: Y–Rh 19.0 per nm² at 2.54–3.27 Å, Ag–Rh 22.4 per nm² at 2.63–3.25 Å", "structure": {"cell_A": [[3.86, 7.719, 0.0], [-7.719, 7.719, 0.0], [0.0, 0.0, 35.84]], "symbols": "Nb Rh Rh Rh Nb Rh Rh Rh Nb Rh Rh Rh Nb Rh Rh Rh Nb Rh Rh Rh Nb Rh Rh Rh Nb Rh Rh Rh Nb Rh Rh Rh Nb Rh Rh Rh Nb Rh Rh Rh Nb Rh Rh Rh Nb Rh Rh Rh Nb Rh Rh Rh Nb Rh Rh Rh Nb Rh Rh Rh Nb Rh Rh Rh Nb Rh Rh Rh Nb Rh Rh Rh Y Ag Y Ag Y Ag Y Ag Y Ag Y Ag Y Ag Y Ag Y Ag Y Ag Y Ag Y Ag Y Ag Y Ag Y Ag Y Ag Y Ag Y Ag Y Ag Y Ag Y Ag Y Ag Y Ag Y Ag Y Ag", "substrate_atoms": 72, "positions_from_the_learned_potential_A": [[-3.86, 3.86, 6.9], [-1.93, 5.79, 6.85], [-3.86, 5.79, 8.71], [-1.93, 3.86, 8.71], [-0.0, 11.58, 10.7], [-1.93, 5.79, 10.66], [-3.86, 5.78, 12.57], [-1.94, 3.87, 12.56], [-3.84, 3.86, 14.68], [-1.94, 5.77, 14.55], [-3.88, 5.82, 16.45], [-1.88, 3.87, 16.5], [-3.86, 7.72, 6.9], [-1.93, 9.65, 6.85], [-3.86, 9.65, 8.71], [-1.93, 7.72, 8.71], [-3.86, 7.72, 10.7], [-1.93, 9.65, 10.66], [-3.85, 9.64, 12.56], [-1.93, 7.72, 12.57], [-3.85, 7.69, 14.51], [-1.92, 9.67, 14.5], [-3.88, 9.55, 16.36], [-1.93, 7.73, 16.35], [-3.86, 11.58, 6.9], [-1.93, 13.51, 6.85], [-3.86, 13.51, 8.71], [-1.93, 11.58, 8.71], [-3.86, 11.58, 10.7], [-5.79, 5.79, 10.66], [-3.86, 13.5, 12.55], [-1.92, 11.58, 12.56], [-3.87, 11.56, 14.56], [-1.93, 13.47, 14.5], [-3.91, 13.51, 16.33], [-1.99, 11.55, 16.44], [-7.72, 7.72, 6.9], [-5.79, 9.65, 6.85], [-0.0, 1.93, 8.71], [-5.79, 7.72, 8.71], [3.86, 7.72, 10.7], [-5.79, 9.65, 10.66], [-0.0, 1.94, 12.56], [-5.79, 7.71, 12.56], [-7.71, 7.73, 14.52], [-5.78, 9.64, 14.48], [0.01, 1.98, 16.31], [-5.8, 7.7, 16.31], [0.0, 3.86, 6.9], [1.93, 5.79, 6.85], [-0.0, 5.79, 8.71], [1.93, 3.86, 8.71], [-0.0, 3.86, 10.7], [1.93, 5.79, 10.66], [-0.0, 5.79, 12.57], [1.93, 3.86, 12.56], [-0.0, 3.89, 14.52], [1.94, 5.8, 14.48], [0.07, 5.8, 16.38], [-5.77, 11.56, 16.33], [0.0, 7.72, 6.9], [1.93, 9.65, 6.85], [-0.0, 9.65, 8.71], [1.93, 7.72, 8.71], [-0.0, 7.72, 10.7], [-1.93, 1.93, 10.66], [-0.0, 9.66, 12.56], [1.93, 7.73, 12.56], [-0.02, 7.72, 14.56], [-1.95, 1.98, 14.48], [0.01, 9.63, 16.43], [1.96, 7.8, 16.31], [1.54, 7.14, 28.99], [-1.16, 8.68, 28.8], [0.38, 9.45, 26.37], [-0.0, 6.37, 26.46], [1.54, 7.14, 23.8], [-1.16, 8.68, 23.8], [0.37, 9.29, 21.09], [0.01, 6.29, 21.24], [2.02, 6.5, 18.5], [-1.65, 9.18, 18.65], [-0.77, 11.77, 28.99], [-3.48, 13.31, 28.8], [-5.79, 6.36, 26.37], [-2.32, 11.0, 26.46], [-0.77, 11.77, 23.8], [-3.48, 13.31, 23.8], [-5.76, 6.38, 21.24], [-2.2, 11.02, 21.09], [-0.16, 11.65, 18.49], [-2.34, 13.58, 18.44], [-6.95, 8.68, 28.99], [-1.93, 2.51, 28.8], [-0.39, 3.28, 26.37], [3.09, 7.91, 26.46], [-6.95, 8.68, 23.8], [-1.93, 2.51, 23.8], [-0.5, 3.26, 21.19], [3.07, 7.92, 21.16], [-6.75, 8.77, 18.64], [-1.83, 1.92, 18.53], [-1.55, 5.59, 28.99], [-4.25, 7.14, 28.8], [-2.7, 7.91, 26.37], [-3.09, 4.82, 26.46], [-1.55, 5.59, 23.8], [-4.25, 7.14, 23.8], [-2.74, 8.01, 21.26], [-3.1, 4.85, 21.32], [-1.54, 6.09, 18.52], [-4.05, 7.67, 18.58], [-3.86, 10.22, 28.99], [1.16, 4.05, 28.8], [-5.02, 12.54, 26.37], [-5.4, 9.45, 26.46], [-3.86, 10.23, 23.8], [1.16, 4.05, 23.8], [-5.05, 12.51, 21.36], [-5.39, 9.49, 21.26], [-3.98, 11.07, 18.49], [0.45, 3.94, 18.55]], "relaxed_positions_A": [[-3.86, 3.86, 6.9], [-1.93, 5.79, 6.85], [-3.86, 5.79, 8.71], [-1.93, 3.86, 8.71], [-0.0, 11.58, 10.7], [-1.93, 5.79, 10.66], [-3.86, 5.79, 12.59], [-1.93, 3.87, 12.58], [-3.85, 3.84, 14.68], [-1.94, 5.77, 14.57], [-3.88, 5.8, 16.44], [-1.89, 3.87, 16.48], [-3.86, 7.72, 6.9], [-1.93, 9.65, 6.85], [-3.86, 9.65, 8.71], [-1.93, 7.72, 8.71], [-3.86, 7.72, 10.7], [-1.93, 9.65, 10.66], [-3.86, 9.64, 12.57], [-1.93, 7.72, 12.58], [-3.84, 7.69, 14.51], [-1.91, 9.67, 14.52], [-3.87, 9.57, 16.35], [-1.95, 7.72, 16.37], [-3.86, 11.58, 6.9], [-1.93, 13.51, 6.85], [-3.86, 13.51, 8.71], [-1.93, 11.58, 8.71], [-3.86, 11.58, 10.7], [-5.79, 5.79, 10.66], [-3.86, 13.5, 12.57], [-1.92, 11.58, 12.57], [-3.86, 11.57, 14.56], [-1.94, 13.48, 14.52], [-3.9, 13.51, 16.35], [-1.99, 11.54, 16.45], [-7.72, 7.72, 6.9], [-5.79, 9.65, 6.85], [-0.0, 1.93, 8.71], [-5.79, 7.72, 8.71], [3.86, 7.72, 10.7], [-5.79, 9.65, 10.66], [-0.0, 1.94, 12.57], [-5.79, 7.71, 12.57], [-7.71, 7.74, 14.55], [-5.78, 9.64, 14.49], [0.02, 2.0, 16.33], [-5.79, 7.71, 16.33], [0.0, 3.86, 6.9], [1.93, 5.79, 6.85], [-0.0, 5.79, 8.71], [1.93, 3.86, 8.71], [-0.0, 3.86, 10.7], [1.93, 5.79, 10.66], [-0.0, 5.79, 12.58], [1.93, 3.86, 12.58], [-0.0, 3.88, 14.52], [1.94, 5.81, 14.5], [0.06, 5.79, 16.41], [-5.77, 11.57, 16.33], [0.0, 7.72, 6.9], [1.93, 9.65, 6.85], [-0.0, 9.65, 8.71], [1.93, 7.72, 8.71], [-0.0, 7.72, 10.7], [-1.93, 1.93, 10.66], [-0.0, 9.66, 12.57], [1.93, 7.73, 12.57], [-0.02, 7.73, 14.57], [-1.94, 1.97, 14.5], [0.01, 9.63, 16.44], [1.96, 7.8, 16.34], [1.52, 7.13, 29.01], [-1.18, 8.67, 28.82], [0.36, 9.44, 26.39], [-0.02, 6.36, 26.48], [1.52, 7.13, 23.82], [-1.18, 8.67, 23.82], [0.35, 9.28, 21.1], [-0.02, 6.28, 21.27], [1.96, 6.5, 18.53], [-1.66, 9.18, 18.66], [-0.79, 11.76, 29.01], [-3.5, 13.31, 28.82], [-5.81, 6.36, 26.39], [-2.34, 10.99, 26.48], [-0.8, 11.76, 23.82], [-3.5, 13.31, 23.82], [-5.79, 6.35, 21.25], [-2.22, 11.02, 21.08], [-0.15, 11.64, 18.51], [-2.32, 13.55, 18.45], [-6.97, 8.67, 29.01], [-1.95, 2.5, 28.82], [-0.41, 3.27, 26.39], [3.07, 7.9, 26.48], [-6.97, 8.67, 23.82], [-1.95, 2.5, 23.82], [-0.52, 3.25, 21.2], [3.06, 7.91, 21.2], [-6.83, 8.69, 18.64], [-1.84, 1.94, 18.54], [-1.57, 5.58, 29.01], [-4.27, 7.13, 28.82], [-2.73, 7.9, 26.39], [-3.11, 4.82, 26.48], [-1.57, 5.59, 23.82], [-4.27, 7.13, 23.82], [-2.78, 8.0, 21.28], [-3.1, 4.86, 21.33], [-1.53, 6.08, 18.56], [-4.05, 7.69, 18.56], [-3.88, 10.22, 29.01], [1.14, 4.04, 28.82], [-5.04, 12.53, 26.39], [-5.43, 9.45, 26.48], [-3.88, 10.22, 23.82], [1.13, 4.04, 23.82], [-5.07, 12.51, 21.38], [-5.45, 9.48, 21.27], [-4.01, 11.05, 18.49], [0.49, 3.9, 18.57]], "largest_force_eV_per_A": 0.013}, "notes_on_the_results": {"warnings": ["The joined cell has rearranged, moving an atom of Ag in YAg by 1.2 Å, and another search could end elsewhere."]}, "run_times": ["structure search with the learned potential PET-MAD and D3 (122 atoms): 152 s on 16 vCPUs (Intel Xeon).", "r²SCAN+rVV10 relaxation of a slab in our DFT code, 5 runs (50 to 122 atoms): 40 to 627 s each on 16 vCPUs (AMD EPYC, Intel Xeon).", "r²SCAN+rVV10 single point of a slab in our DFT code, 5 runs (50 to 122 atoms): 38 to 338 s each on 16 vCPUs (AMD EPYC, Intel Xeon)."]}